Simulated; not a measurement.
{"formula": "SnTe2Se", "space_group": "Cmcm", "property": "electric field gradients and quadrupole couplings", "method": {"name": "r²SCAN+rVV10", "program": "dft", "known_error": "In our tests on 74 crystals, 83 quadrupole couplings of various elements lay typically 10% from the measured ones, and within 25% four times in five, though small ones can be far off."}, "notes": ["The gradients are for atoms at rest. Vzz is the tensor's principal value of largest size. A site's number counts its element's sites in the structure's order.", "Spin–orbit coupling is left out, which can move the gradients at and beside Sn and Te. In our tests it moved some heavy elements' by next to nothing, and Bi's in Bi₂Se₃ by over half."], "caution": "Some of these results are doubtful; see the notes after them.", "structure": {"cell": {"a": 4.122, "b": 28.124, "c": 4.214}, "sites": [["Sn", "4c", 0, 0.1989, 0.25], ["Te", "4c", 0, 0.0813, 0.25], ["Te", "4c", 0, 0.4441, 0.25], ["Se", "4c", 0, 0.3001, 0.25]], "relaxed_in": "r²SCAN+rVV10", "starting_structure": "a calculated one from the Alexandria database"}, "values": {"sites": {"Sn": {"Vzz_1e21_V_per_m2": -2.1, "asymmetry": 0.04}, "Te1": {"Vzz_1e21_V_per_m2": -45.5, "asymmetry": 0.08}, "Te2": {"Vzz_1e21_V_per_m2": -49.6, "asymmetry": 0.1}, "Se": {"Vzz_1e21_V_per_m2": -10.8, "asymmetry": 0.28, "Vzz_axis": "along b (towards a neighbouring Sn)"}}}, "ground_state": {"method": "r²SCAN+rVV10", "program": "dft", "energy_above_hull_meV_per_atom": 69, "magnetic_order": "none"}, "notes_on_the_results": {"notes": ["By Löwdin's projections, Se's p orbital along the axis of Vzz holds 1.59 electrons, and the two across it 1.45 each on average. These counts move charge from anions to cations, so they compare only between sites with like neighbours, and to about 0.03 electron. In our tests an imbalance of under 0.2 electron followed the gradient poorly.", "At Sn, Te1 and Te2, a coarser mesh of k-points may change the gradient by up to a quarter, or by 0.04 × 10²¹ V/m² where it is small."]}, "run_times": {"this_property": ["r²SCAN+rVV10 single point with electric field gradients, 2 runs (8 atoms): 13 s (880 k-points) and 23 s (1,600 k-points) on 16 vCPUs (AMD EPYC).", "r²SCAN+rVV10 single point (8 atoms, 480 k-points): 18 s on 16 vCPUs (AMD EPYC).", "Together these used 14 vCPU-minutes."]}}